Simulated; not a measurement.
{"formula": "YIr2GeSi", "space_group": "P4/nmm", "property": "relaxed structure and formation energy", "method": {"name": "r²SCAN", "program": "our DFT code", "known_error": "On alloys and other crystals with few anions or none in our tests, it missed measured formation enthalpies by 0.05 eV per atom and volumes by 1.5% on average. Its competing phases and elements may have used any of our builds. Put on one zero, their energies agreed within 0.13 meV per atom in nine of ten, but about one magnetic run in fifty ended in another state."}, "notes": ["A learned potential took the relaxation's first steps, and DFT finished it. No distortion of lower symmetry was looked for, except any that an order of spins or orbitals brings, so the crystal may be unstable against one.", "The values with spin–orbit coupling rest on a further run, with no atom moved. All the others leave it out. In our tests on six compounds, our DFT code and VASP differed by 0.01 eV per atom on average in the coupling's effect on the formation energy.", "The hull is built from a list of measured and predicted phases of these elements, in the same method. Most of those were relaxed by a learned potential and then loosely by DFT, which in a few left the potential's cell as it was.", "In our tests the cohesive energies of 22 transition metals missed by 0.4 eV per atom on average, and a compound carries its elements' errors in proportion.", "The states at the Fermi level are averaged over about 0.1 eV.", "A label such as Ir1 counts that element's sites, in the structure's order.", "The formation energy is relative to hcp Y (ferromagnetic in r²SCAN, unlike the real metal; the moments lower that metal by about 40 meV per Y atom), fcc Ir, diamond Ge and diamond Si.", "Our list of phases has no other structure of this formula, so none was compared."], "values": {"formation_energy_eV_per_atom": -1.011, "energy_above_hull_meV_per_atom": 0, "cohesive_energy_eV_per_atom": 6.39, "band_gap_eV": 0.0, "states_at_fermi_level_per_eV_per_atom": 0.4, "unenhanced_sommerfeld_coefficient_mJ_per_K2_per_mol_of_atoms": 0.95, "density_g_per_cm3": 11.16, "volume_Å3_per_atom": 17.08, "magnetic_order": "none", "formation_energy_with_spin_orbit_eV_per_atom": -0.998, "band_gap_with_spin_orbit_eV": 0.0, "states_at_fermi_level_with_spin_orbit_per_eV_per_atom": 0.44, "dimensions_of_bonding": 3, "is_polar": false, "nearest_neighbours_Å": {"Ir–Si": 2.33, "Ir–Ge": 2.48, "Y–Ir": 3.13}, "neighbours": {"Y": "8 Ir (4 at 3.13 and 4 at 3.24 Å), 4 Si at 3.18 Å and 4 Ge at 3.23 Å [1 more Si at 3.76 Å]", "Ir1": "4 Si at 2.43 Å, 4 Ir at 2.93 Å and 4 Y at 3.24 Å", "Ir2": "1 Si at 2.33 Å, 4 Ge at 2.48 Å and 4 Y at 3.13 Å", "Ge": "4 Ir at 2.48 Å, 4 Ge at 2.93 Å and 4 Y at 3.23 Å [distorted cuboctahedron]", "Si": "5 Ir (1 at 2.33 and 4 at 2.43 Å) and 4 Y at 3.18 Å [1 more Y at 3.76 Å]"}, "shortest_distances_of_other_pairs_Å": {"Si–Si": 3.88}, "lowest_mixture_of_other_formulas": [{"formula": "YIr2Si2", "space_group": "I4/mmm", "share_of_atoms": 0.5, "formation_energy_eV_per_atom": -1.175, "structure_is_from": "the Materials Project"}, {"formula": "Y4Ir7Ge6", "space_group": "Im-3m", "share_of_atoms": 0.364, "formation_energy_eV_per_atom": -0.942, "structure_is_by_analogy": true}, {"formula": "Y2Ir3Ge5", "space_group": "Ibam", "share_of_atoms": 0.071, "formation_energy_eV_per_atom": -0.78, "structure_is_from": "the Materials Project"}, {"formula": "Ir4Ge5", "space_group": "P-4c2", "share_of_atoms": 0.064, "formation_energy_eV_per_atom": -0.355, "structure_is_from": "the Materials Project"}], "energy_above_that_mixture_meV_per_atom": -2}, "structure": {"origin_choice": 2, "cell": {"a": 4.146, "c": 9.936}, "sites": [["Y", "2c", 0.25, 0.25, 0.2507], ["Ir", "2a", 0.75, 0.25, 0], ["Ir", "2c", 0.25, 0.25, 0.6378], ["Ge", "2b", 0.75, 0.25, 0.5], ["Si", "2c", 0.25, 0.25, 0.8725]], "relaxed_in": "r²SCAN", "before_relaxation": {"source": "a calculated one from the Open Quantum Materials Database", "space_group": "P4/nmm", "origin_choice": 2, "cell": {"a": 4.169, "c": 10.033}, "sites": [["Y", "2c", 0.25, 0.25, 0.2489], ["Ir", "2a", 0.75, 0.25, 0], ["Ir", "2c", 0.25, 0.25, 0.6387], ["Ge", "2b", 0.75, 0.25, 0.5], ["Si", "2c", 0.25, 0.25, 0.8719]]}}, "notes_on_the_results": {"notes": ["The relaxed crystal is itself among the listed phases, one from OQMD.", "No lower state came from starting with parallel or opposed spins."]}, "run_times": {"relaxation_and_ground_state": ["The learned potential PET-MAD, first guess at the structure, which DFT may not use (10 atoms): 13 s on 4 vCPUs (AMD EPYC).", "Our DFT code, r²SCAN single point, 10 runs: from 7 s (10 atoms, 216 k-points, light settings) to 39 s (20 atoms, 98 k-points, spin-polarised, light settings) on 4 vCPUs (AMD EPYC), summing to 3.3 min.", "Our DFT code, r²SCAN single point, 2 runs (20 atoms, 108 k-points, spin-polarised, light settings): 15 to 18 s each on 16 vCPUs (AMD EPYC).", "Our DFT code, r²SCAN relaxation (10 atoms, 256 k-points, 5 steps): 8 s on 16 vCPUs (AMD EPYC).", "Our DFT code, r²SCAN single point with band energies (10 atoms, 256 k-points, bands at 144 k-points): 10 s on 16 vCPUs (AMD EPYC).", "Our DFT code, r²SCAN single point with density of states (10 atoms, 147 k-points, 1,176-point k-mesh for the density of states): 17 s on 4 vCPUs (AMD EPYC).", "Our DFT code, r²SCAN+SOC single point with density of states (10 atoms, 147 k-points, 1,176-point k-mesh for the density of states): 19 s on 16 vCPUs (AMD EPYC).", "Together these used 34 vCPU-minutes."]}}